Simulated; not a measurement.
{"formula": "UReB4", "space_group": "Cmmm", "property": "electric field gradients and quadrupole couplings", "method": {"name": "r²SCAN", "program": "dft", "known_error": "In our tests on 74 crystals, none a known magnet or with a U, 83 quadrupole couplings lay typically 10% from the measured ones, but small ones can be far off, and in four salts with nearly degenerate d orbitals Fe's Mössbauer splittings were mostly 1.6 to 3 times too large."}, "notes": ["The gradients are for atoms at rest. Vzz is the tensor's principal value of largest size. A coupling is the size of eQVzz/h, for the isotope's tabulated quadrupole moment Q (Stone, IAEA, INDC(NDS)-0833, 2021). A site's number counts its element's sites in the structure's order. The gradients are calculated with harder PAW data than usual, which can change the gradients at elements other than Re by about a tenth.", "Spin–orbit coupling is left out, which can move the gradients at and beside U and Re. In our tests it moved some heavy elements' by next to nothing, and Bi's in Bi₂Se₃ by over half.", "The gradients are those of the magnetic state, whose order, uneven filling of the orbitals or slight distortion can give a site a gradient or an asymmetry that the structure's symmetry forbids. Where it makes a site's atoms differ, the largest is given. An NQR line leaves out the hyperfine field of that order, which would split it.", "The remaining notes are on the crystal's structure and ground state.", "A partly filled 5f shell has several states in r²SCAN, and a calculation can end in one that is up to 0.1 eV per atom above the lowest, with another gap and another ranking of the magnetic orders. In our tests, r²SCAN's volumes for metals with moments on uranium ran from 4% too small to 7% too large.", "DFT can miss strong correlation in the 5f bands of uranium, so the real states at the Fermi level may be quite different.", "r²SCAN can give a metal moments that are too large, or that the real one lacks, and can choose the wrong order."], "caution": "The crystal's structure or ground state is in some doubt; see the notes after the results.", "structure": {"cell": {"a": 7.322, "b": 9.367, "c": 3.607}, "sites": [["U", "4i", 0, 0.2004, 0], ["Re", "4g", 0.314, 0, 0], ["B", "4h", 0.1212, 0, 0.5], ["B", "4j", 0, 0.4071, 0.5], ["B", "8q", 0.2239, 0.3417, 0.5]], "relaxed_in": "r²SCAN", "starting_structure": "a calculated one from the Materials Project"}, "values": {"sites": {"U": {"Vzz_1e21_V_per_m2": null}, "Re": {"Vzz_1e21_V_per_m2": 6.31, "asymmetry": 0.45, "Vzz_axis": "along c", "isotope": "187Re", "quadrupole_coupling_size_MHz": 296, "highest_NQR_line_MHz": 85.6}, "B1": {"Vzz_1e21_V_per_m2": 0.45, "asymmetry": 0.53, "isotope": "11B", "quadrupole_coupling_size_MHz": 0.445, "highest_NQR_line_MHz": 0.233}, "B2": {"Vzz_1e21_V_per_m2": 0.76, "asymmetry": 0.31, "isotope": "11B", "quadrupole_coupling_size_MHz": 0.743, "highest_NQR_line_MHz": 0.378}, "B3": {"Vzz_1e21_V_per_m2": -0.52, "asymmetry": 0.22, "isotope": "11B", "quadrupole_coupling_size_MHz": 0.506, "highest_NQR_line_MHz": 0.255}}}, "ground_state": {"method": "r²SCAN", "program": "dft", "energy_above_hull_meV_per_atom": 0, "magnetic_order": "antiferromagnetic"}, "notes_on_the_results": {"notes": ["In 10²¹ V/m², Vzz comes out as +7.86 (asymmetry 0.58) at U. That isn't given as a value, since the f shell may be partly filled, and this calculation can't be relied on for which of its orbitals are filled.", "By Löwdin's projections, Re's d orbitals hold 5.74 electrons, and dxy + dx²−y² − (dxz + dyz)/2 − dz² is +0.12, with z along the axis of Vzz. These counts move charge from anions to cations, so they compare only between sites with like neighbours, and to about 0.03 electron. A positive imbalance makes Vzz more positive, but uneven p orbitals, which aren't counted, often outweigh it.", "At B1, B2 and B3, a coarser mesh of k-points may change the gradient by up to a quarter, or by 0.04 × 10²¹ V/m² where it is small.", "The remaining notes are on the crystal's structure and ground state.", "The ground state's moments on uranium are the spins alone, without the orbital moments that spin–orbit coupling brings. The real moments on uranium, and their order, may be quite different, and in many such metals they vanish.", "Spin–orbit coupling takes the ground state's density of states at the Fermi level from 0.33 to 0.45 per eV per atom."]}, "run_times": {"this_property": ["r²SCAN single point with electric field gradients, 2 runs (24 atoms, spin-polarised, 800 eV cutoff): 2.3 min (392 k-points) and 4.5 min (810 k-points) on 16 vCPUs (AMD EPYC).", "r²SCAN single point (24 atoms, 384 k-points, spin-polarised): 57 s on 16 vCPUs (AMD EPYC).", "Together these used 2.1 vCPU-hours."]}}